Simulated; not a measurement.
{"formula": "Pb2VO2(SeO3)2Cl", "space_group": "P2_1", "property": "relaxed structure and ground state", "method": {"name": "LAK", "program": "VASP 6.6.1", "in_general": "The crystal is relaxed with density functional theory in VASP, a plane-wave PAW code, using LAK, a meta-GGA functional, with spin. DFT starts from a learned potential's guess (PET-MAD or PET-OMat) where that lies near the starting structure, and from the starting structure too where the guess goes far. A few collinear magnetic orders are tried wherever a moment survives, and the relaxation keeps the starting symmetry unless such an order lowers it. All this is at 0 K, for perfectly ordered crystals, without zero-point energy, spin–orbit coupling, a Hubbard U or long-range dispersion forces. VASP gives the energies, forces and stresses, and our own optimiser moves the atoms and the cell, with the stress corrected for the finite cutoff.", "caveats": ["Spin–orbit coupling, which is left out, may narrow this gap. In our tests on 186 insulators with lead, pooled over methods from PBE and r²SCAN to hybrids and G₀W₀, it took 0.3 eV off the gap in the median, and up to 1.4."]}, "values": {"volume_Å3_per_atom": 16.31, "density_g_per_cm3": 5.72, "formation_energy_eV_per_atom": -1.556, "band_gap_eV": 1.7, "least_direct_gap_eV": 1.75, "magnetic_order": "none"}, "structure": {"cell": {"a": 8.481, "b": 5.35, "c": 10.853, "beta": 111.99}, "sites": [["Pb", "2a", 0.1759, 0, 0.1814], ["Pb", "2a", 0.295, 0.461, 0.5052], ["V", "2a", 0.351, 0.4731, 0.9405], ["Se", "2a", 0.1255, 0.9638, 0.806], ["Se", "2a", 0.489, 0.4566, 0.2734], ["Cl", "2a", 0.1155, 0.9436, 0.4424], ["O", "2a", 0.0857, 0.4169, 0.2544], ["O", "2a", 0.1367, 0.2291, 0.8976], ["O", "2a", 0.182, 0.7355, 0.9331], ["O", "2a", 0.327, 0.3877, 0.1272], ["O", "2a", 0.3311, 0.5045, 0.7865], ["O", "2a", 0.4197, 0.7138, 0.3313], ["O", "2a", 0.4416, 0.2344, 0.3699], ["O", "2a", 0.4765, 0.1568, 0.9719]], "relaxed_in": "LAK", "starting_structure": "a measured one from the Crystallography Open Database", "before_relaxation": {"space_group": "P2_1", "cell": {"a": 8.333, "b": 5.317, "c": 10.71, "beta": 111.7}, "sites": [["Pb", "2a", 0.1767, 0, 0.1829], ["Pb", "2a", 0.2927, 0.458, 0.5025], ["V", "2a", 0.3467, 0.4774, 0.9432], ["Se", "2a", 0.125, 0.9668, 0.808], ["Se", "2a", 0.4919, 0.4532, 0.2748], ["Cl", "2a", 0.1195, 0.9442, 0.4466], ["O", "2a", 0.0885, 0.4186, 0.2591], ["O", "2a", 0.1312, 0.2324, 0.8981], ["O", "2a", 0.174, 0.7419, 0.9349], ["O", "2a", 0.3269, 0.3834, 0.1282], ["O", "2a", 0.3293, 0.5123, 0.7878], ["O", "2a", 0.424, 0.7131, 0.3324], ["O", "2a", 0.4433, 0.233, 0.3738], ["O", "2a", 0.4784, 0.1561, 0.9692]]}}, "measured": ["Measured at an unlisted temperature: a = 8.333 Å, b = 5.317 Å, c = 10.710 Å and β = 111.70° (Cao et al., Inorganic Chemistry, 2014; COD 4340646). The relaxed volume is 3.6% larger. In the measured cell, the relaxed fractional coordinates put every atom within 0.09 Å of its measured place."], "notes_on_the_results": {"notes": ["Relaxed Pb₂VO₂(SeO₃)₂Cl: space group P2_1, 28 atoms in the primitive cell, 16.31 Å³ per atom, 5.72 g/cm³", "Neighbours: Pb1 has 7 O at 2.58 to 3.09 Å and 1 Cl at 3.08 Å [1 more O at 3.21 Å]. Pb2 has 6 O at 2.56 to 2.96 Å and 2 Cl at 2.94 and 3.11 Å. V has 6 O (2 at 1.62 to 1.72 and 4 at 1.96 to 2.16 Å, the nearest two 104° apart) [VO₆ octahedron, uneven bonds, angles 73 to 104°]. Se1 and Se2 have 3 O at 1.68 to 1.77 Å [SeO₃ trigonal pyramid]. Cl has 3 Pb (1 at 2.94, 1 at 3.08 and 1 at 3.11 Å). O1 has 1 Se at 1.68 Å and 2 Pb at 2.58 and 2.65 Å. O2 and O4 have 1 Se at 1.71 Å, 1 V at 2.14 to 2.16 Å (Se–O–V 119 to 120°) and 1 Pb at 2.62 to 2.86 Å. O3 has 1 Se at 1.77 Å, 1 V at 1.99 Å (Se–O–V 120°) and 2 Pb at 3.06 and 3.09 Å. O5 has 1 V at 1.62 Å and 1 Pb at 2.96 Å (V–O–Pb 170°). O6 and O7 have 1 Se at 1.71 to 1.73 Å and 3 Pb at 2.56 to 2.83 Å. O8 has 2 V at 1.72 and 1.96 Å (152° apart). The shortest V–V distance is 3.57 Å.", "DFT ends in this structure both from the starting structure and from a learned potential's guess.", "Formation energy: −1.556 eV per atom, from fcc Pb (space group Fm-3m), bcc V (space group Im-3m, antiferromagnetic in LAK, unlike the real metal), trigonal Se (space group P3_121), Cl₂ molecules and O₂ molecules.", "Magnetism: no moments survive from a start with parallel spins.", "Band gap (LAK): 1.70 eV, indirect, from a point near k = (0, 0.31, 0.5) to Γ. The least direct gap is 1.75 eV, at the zone-boundary point k = (0, 0, 0.5). Spin–orbit coupling, which is left out, may narrow this gap. In our tests on 186 insulators with lead, pooled over methods from PBE and r²SCAN to hybrids and G₀W₀, it took 0.3 eV off the gap in the median, and up to 1.4. Here k is in the reciprocal axes of the conventional cell."]}, "run_times": {"this_calculation": ["The learned potential PET-OMat, first guess at the structure, which DFT may not use (28 atoms): 10 s on 4 vCPUs (Intel Xeon).", "VASP, LAK single point, 2 runs (28 atoms, 12 k-points, spin-polarised, light settings): 13 to 15 min each on 4 vCPUs.", "The learned potential PET-OMat, finite-difference Hessian to precondition DFT's relaxation, 3 runs (28 atoms): 12 to 16 s each on 4 vCPUs, summing to 42 s.", "VASP, LAK relaxation, 3 runs (28 atoms): from 9.1 min (9 k-points, 7 steps) to 22 min (12 k-points, 9 steps) on 16 vCPUs, summing to 50 min.", "VASP, LAK single point with band energies (28 atoms, 24 k-points, bands at 78 k-points): 23 min on 16 vCPUs (AMD EPYC).", "Together these used 21 vCPU-hours."]}}